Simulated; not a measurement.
{"formula": "Rb4La3PaTe8", "space_group": "R-3m", "property": "electric field gradients and quadrupole couplings", "method": {"name": "r²SCAN+rVV10", "program": "dft", "known_error": "In our tests on 74 crystals, none a known magnet or with a U, 83 quadrupole couplings lay typically 10% from the measured ones, but small ones can be far off, and in four salts with nearly degenerate d orbitals Fe's Mössbauer splittings were mostly 1.6 to 3 times too large."}, "notes": ["The gradients are for atoms at rest. Vzz is the tensor's principal value of largest size. A coupling is the size of eQVzz/h, for the isotope's tabulated quadrupole moment Q (Stone, IAEA, INDC(NDS)-0833, 2021). A site's number counts its element's sites in the structure's order.", "Spin–orbit coupling is left out, which can move the gradients at and beside Pa and Te. In our tests it moved some heavy elements' by next to nothing, and Bi's in Bi₂Se₃ by over half.", "The remaining notes are on the crystal's structure and ground state.", "Few compounds of Pa have been made, so a missing competing phase is likelier than usual.", "A partly filled 5f shell has several states in r²SCAN, and a calculation can end in one that is up to 0.1 eV per atom above the lowest, with another gap and another ranking of the magnetic orders. In our tests, r²SCAN's volumes for metals with moments on uranium, plutonium or americium ran from 6% too small to 15% too large.", "The ground state's moments on protactinium are the spins alone, without the orbital moments that spin–orbit coupling brings. The real moments on protactinium, and their order, may be quite different, and in many such metals they vanish.", "r²SCAN+rVV10 can give a metal moments that are too large, or that the real one lacks, and can choose the wrong order."], "caution": "Some of these results are doubtful; see the notes after them.", "structure": {"cell": {"a": 9.344, "c": 25.3}, "sites": [["Rb", "3a", 0, 0, 0], ["Rb", "9e", 0.5, 0, 0], ["La", "9d", 0.5, 0, 0.5], ["Pa", "3b", 0, 0, 0.5], ["Te", "6c", 0, 0, 0.2373], ["Te", "18h", 0.1634, 0.8366, 0.5698]], "relaxed_in": "r²SCAN+rVV10", "starting_structure": "a calculated one from the Alexandria database"}, "values": {"sites": {"Rb1": {"Vzz_1e21_V_per_m2": -2.49, "asymmetry": 0.02, "isotope": "87Rb", "quadrupole_coupling_size_MHz": 8.05, "highest_NQR_line_MHz": 4.02}, "Rb2": {"Vzz_1e21_V_per_m2": -2.69, "asymmetry": 0.22, "isotope": "87Rb", "quadrupole_coupling_size_MHz": 8.67, "highest_NQR_line_MHz": 4.37}, "La": {"Vzz_1e21_V_per_m2": 2.09, "asymmetry": 0.28, "isotope": "139La", "quadrupole_coupling_size_MHz": 10.4, "highest_NQR_line_MHz": 2.22}, "Pa": {"Vzz_1e21_V_per_m2": null}, "Te1": {"Vzz_1e21_V_per_m2": 0.95, "asymmetry": 0.0}, "Te2": {"Vzz_1e21_V_per_m2": 1.51, "asymmetry": 0.75}}}, "ground_state": {"method": "r²SCAN+rVV10", "program": "dft", "energy_above_hull_meV_per_atom": 13, "magnetic_order": "antiferromagnetic"}, "notes_on_the_results": {"notes": ["In 10²¹ V/m², Vzz comes out as +8.79 (asymmetry 0.89) at Pa. That isn't given as a value, since the f shell may be partly filled, and this calculation can't be relied on for which of its orbitals are filled.", "At Rb1, Rb2, Te1 and Te2, a coarser mesh of k-points may change the gradient by up to a quarter, or by 0.04 × 10²¹ V/m² where it is small.", "The gradients are those of the magnetic state, whose order, uneven filling of the orbitals or slight distortion can give a site a gradient or an asymmetry that the structure's symmetry forbids. Where it makes a site's atoms differ, the largest is given. Vzz runs from +1.97 to +2.09 at La and from +1.33 to +1.51 at Te2. An NQR line leaves out the hyperfine field of that order, which would split it.", "Where the asymmetry is near 1, Vzz's sign and axis say little.", "The remaining notes are on the crystal's structure and ground state.", "The ground state's Fermi level lies about 0.4 eV above a gap of about 1.7 eV, with 4 electrons between them for every 32 atoms. DFT can miss strong correlation in the 5f bands of protactinium, so the real states at the Fermi level may be quite different.", "Spin–orbit coupling takes the ground state's density of states at the Fermi level from 0.34 to 0.42 per eV per atom."]}, "run_times": {"this_property": ["r²SCAN+rVV10 single point with electric field gradients, 2 runs (32 atoms, spin-polarised): 7.9 min (100 k-points) and 10 min (50 k-points) on 16 vCPUs."]}}